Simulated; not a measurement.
{"fragment": "CCHC", "formula": "C3H", "face": "Al₃Ta(110)", "about": "Part of a network of reactions for the thermal atomic layer deposition of Al3Ta on itself. The slab was cut from the crystal at rev-vdW-DF2's lattice (a = 3.846, c = 8.550 Å), and is 8.1 Å thick, with its lowest 57% of atoms held and Al outermost. In rev-vdW-DF2 it had the lowest surface energy of 23 endings of 9 low-index faces that aren't polar, each in its smallest cell, at chemical potentials midway between those of the film's equilibria with its two neighbouring solids. In rev-vdW-DF2's tests of this slab with Cl, CO and an adatom, a finer k-mesh than the energies' moved an energy of adsorption by up to 0.01 eV (0.7%), a wider cell (where the site was the same) by 0.01 eV (0.6%), and more held layers by 0.04 eV (2.3%), where the percentages are of those energies' mean size.", "method": "Plane-wave PAW DFT. rev-vdW-DF2 made the structures and vibrations, from starts that learned potentials proposed, and r²SCAN+rVV10, optB88-vdW and RPBE are single points on those structures. optB88-vdW is close kin to rev-vdW-DF2, so their agreement shows little, and RPBE has no dispersion, so it binds large fragments too weakly. A star marks what is adsorbed. Each fragment is alone in its cell on a clean face, where a film that grows is crowded and rough. Energies are electronic, with no zero-point energy unless they say so. The slab is Al66Ta18, with its lowest 48 atoms held, in a cell of 1.40 nm² by 25 Å, with a dipole correction. Its k-mesh is 2×2 shifted for structures and 3×3 for energies, which are extrapolated from a Gaussian smearing of 0.2 eV. Each energy had a search for lower electronic states. rev-vdW-DF2's also tested for a magnet, and the other methods have spin only where it found one. Free molecules and solids were relaxed in rev-vdW-DF2 too, in cells and meshes of their own, and each method has one cutoff for them and the slab. Atoms count as bonded within 1.22 times the sum of their covalent radii plus 0.1 Å, and hollows of different stacking aren't told apart. Wavenumbers are with the slab held still, so by the reduced mass the stretch of a bond to one of its atoms is too low, by up to about half where that atom is much the lighter.", "search": "The learned potential PET-MAD relaxed 112 starts, which were made by docking it at random sites. It then tried 64 changes to the lowest. Another learned potential relaxed 144 more starts. DFT relaxed 2 of the proposed structures.", "known_errors": ["Against 9 binding energies of H, O and small molecules on Ru, Rh and Ir, derived from measurements, the mean absolute error was 0.33 eV (29% of the mean size) in rev-vdW-DF2, 0.49 (43%) in r²SCAN+rVV10, 0.33 (29%) in optB88-vdW and 0.29 (25%) in RPBE. In rev-vdW-DF2, all of them were too strong. RPBE's error is mostly that of NH₃ and two alkanes, which it binds too weakly or not at all. In rev-vdW-DF2, 7 differences between them of over 0.2 eV (0.61 on average) were 25% off, and 100% had the right sign. So rev-vdW-DF2 missed our pass mark (0.2 eV and 25%, with differences under 50% off and 85% right in sign). Trends between faces are barely tested. No measured case had a halogen, a precursor or a large ligand, or was on Mo or a compound.", "A random 75 early fragments were searched again, about three times as hard and from another seed. In rev-vdW-DF2 that found a state over 0.1 eV lower (3% of a mean formation energy) in 6 of them, by at most 0.8 eV. The larger ones among them had had about 50 to 65 starts on PET-MAD, where later ones have 112."], "first_starts_that_became_something_else_on_PET-MAD": {"cyclo[CCCH]*": 23, "CHCC*": 1}, "formation_energy_eV": {"reaction": "3 CH4(g) → CCHC* + 5.5 H2(g)", "rev-vdW-DF2": 4.4, "r²SCAN+rVV10": 4.98, "optB88-vdW": 4.29, "RPBE": 5.32, "range": "1.03 eV, 22% of their mean size (0.69 eV without RPBE)", "signs": "agree"}, "in_rev-vdW-DF2": {"bonded": "C to 2 Al and 1 Ta (×2)", "bonds_to_the_slab_Å": {"C1–Al(s)": [1.95, 1.95], "C1–Ta(s)": [2.45], "C4–Al(s)": [1.95, 1.95], "C4–Ta(s)": [2.45]}, "own_bonds_Å": {"C1–C2": 1.41, "C2–H3": 1.1, "C2–C4": 1.41}, "bader_charge_e": -3.17, "bader_charges_e": {"C1": -1.62, "C2": 0.04, "H3": 0.03, "C4": -1.62}, "work_function_eV": {"clean": 4.01, "with_it": 4.1}, "d_band_centre_of_the_bonded_atoms_when_clean_eV": 0.47, "largest_move_of_a_slab_atom_Å": 0.15, "wavenumbers_cm-1": "202 261 337 396 493 494 561 846 1149 1281 1333 2930", "poses_and_their_eV_above_it_on_the_structures_mesh": [["C to 2 Al and 1 Ta (×2)", 0.0], ["C to 2 Al and 1 Ta (×2); C to 1 Ta", 0.05]], "structure_Å": "C1 0.00 0.00 0.90; C2 0.00 1.16 1.70; H3 -0.01 1.16 2.81; C4 0.00 2.31 0.90; Ta(s) 0.00 1.16 -1.26; Al(s) 1.45 -1.03 0.11; Al(s) -1.45 -1.03 0.11; Al(s) -1.45 3.34 0.11; Al(s) 1.45 3.34 0.11"}, "run_times": ["a search for a fragment's poses with the learned potential PET-MAD (88 atoms): 314 s on 16 vCPUs (AMD EPYC).", "relaxations with a learned potential, and not DFT (88 atoms): 21 s on one shared H100.", "rev-vdW-DF2 relaxation of a slab, 3 runs (84 to 88 atoms): 35 to 71 s each on 16 vCPUs (AMD EPYC).", "rev-vdW-DF2 single point on a slab, with a search for lower electronic states, 4 runs (84 to 88 atoms): 18 to 300 s each on 16 vCPUs (AMD EPYC, Intel Xeon).", "r²SCAN+rVV10 single point on a slab, with a search for lower electronic states, 2 runs (84 to 88 atoms): 126 to 155 s each on 16 vCPUs (AMD EPYC, Intel Xeon).", "optB88-vdW single point on a slab, with a search for lower electronic states, 2 runs (84 to 88 atoms): 29 to 68 s each on 16 vCPUs (AMD EPYC, Intel Xeon).", "RPBE single point on a slab, with a search for lower electronic states, 2 runs (84 to 88 atoms): 28 to 49 s each on 16 vCPUs (AMD EPYC).", "rev-vdW-DF2 force constants of an adsorbate by finite differences in the DFT code (88 atoms): 732 s on 16 vCPUs (Intel Xeon)."]}